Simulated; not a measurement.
{"film": "amorphous In–Ga oxide (In:Ga = 1:2)", "defect": "one H in an oxygen vacancy", "method": "Plane-wave PAW DFT in VASP 6.6.1, with the potentials In_d, Ga_d_GW, Zn, O and H, at 450 eV, in a periodic amorphous cell of about 72 metal atoms, made self-consistent at the one k-point (¼, ¼, ¼). Each run begins with a rough one in PBEsol, which in a charged cell gives a BRMIX warning, as it starts from neutral atoms. Every run is a single point at a structure that r²SCAN relaxed in our DFT code, in a cell that a learned potential had quenched. A defect's structure is a minimum from a search about one site. It needn't be the lowest there, nor its charge the stable one. The cell has one defect for about 100 O, and a uniform background cancels any charge. Its O are matched to the perfect film's by the least movement, which also names any vacant site, and a distance from the defect is from the nearest of that site and its H. r²SCAN and LAK are meta-GGAs, and HSE06 is a screened hybrid. A shift is a core electron's binding energy, as XPS sees it, less its element's mean in the perfect cell. An initial-state shift has no hole, and is that of the depth of r²SCAN's 1s level, for the metals too. A shift with the hole comes from the cost in total energy of taking an electron from one atom's O 1s, In 3d, Ga 2p or Zn 2p shell and out of the cell, while the valence electrons relax, without spin, and the atoms and the other core electrons are held. That cost less the 1s level's depth is set against its mean over eight O, or two atoms of that metal, drawn at random from the perfect cell, and the difference is added to the initial-state shift. A defect's cell is aligned with the perfect one on the levels of the half of the atoms that lie furthest from the defect. The atoms described are any hydroxyl's O, the nearest metal to any H on metal and, where electrons are trapped, the nearby metal or pair of metals whose spheres gain most s electrons in r²SCAN. Beside an H, those must also match the metals that hold the electrons in our DFT code. If that leaves no O or no metal, the most changed one is added, which is that within 4 Å whose 1s level the defect moves most, up or down. In, Ga and Zn count as bonded to O within 2.65, 2.35 and 2.5 Å, and to H within 2.45, 2.2 and 2.25, and H to O within 1.3.", "film's_making": "The film is modelled by 8 cubic, periodic and stoichiometric cells of 180 atoms, with no surface and no hydrogen of their own. A learned potential cooled each from a melt, at 10 K/ps from 1,900 to 700 K, at no pressure. r²SCAN relaxed the cells to zero pressure, though a cube keeps a shear stress of about 1 GPa, and aged them: it put a vacancy (neutral, and +2) or a proton at each O, or a hydride beside each metal atom, relaxed, undid that and relaxed again, and kept any form that was over 0.04 eV lower with no O–O or metal–metal bond. A wider search can still find lower ones. A sputtered or ALD film isn't made so, and its structure may differ.", "known_errors": "An initial-state shift can have the wrong sign beside a defect: in our first 450 or so defects, r²SCAN's hole added 0.4 to 1.0 eV at a hydroxyl, and took 0.3 to 1.0 eV from a metal with trapped electrons, 0.2 ± 0.1 from a hydride's metal and 0.1 ± 0.2 from an O beside a vacancy. Beside a charged defect that was alone, with no free carriers, the shifts would be roughly 0.2 eV higher for each positive charge and lower for each negative one, which can be 100% of them, and that isn't added. The few drawn atoms leave the zero of the shifts with a hole unsure by about 0.04 eV, or 8% of a shift of 0.5 eV. In five defects' cells, a cutoff of 600 eV or four k-points moved r²SCAN's shifts by at most 0.01 eV, or 2% of their mean size. Between gases, such shifts were within about 5% of those of PySCF with all electrons, though each metal had only two or three gases. No larger cell was tried, and no second code has repeated a film.", "lab_check": "Against hydroxyls' measured O 1s shifts in eight crystalline hydroxides and oxyhydroxides, r²SCAN's were 14% (0.16 eV) off on average, mostly too small, which passes our bar of 25%. LAK's and HSE06's were 12% off. In amorphous InGaZnO₄, ZnGa₂O₄ and ZnAl₂O₄, seven separations of O 1s from a metal's line, less the same in that metal's own oxide, were 92% (0.23 eV) off in r²SCAN, which misses that bar, though the sources themselves scatter by 0.1 to 0.3 eV. The shifts of metal–metal bonds in GaSe and InSe had the right sign and were 33% too small, but are too few for a test. No shift at a vacancy or a hydride was checked.", "series": "XPS shifts: single H atoms in oxygen vacancies in amorphous In–Ga oxide (In:Ga = 1:2)", "cell": {"name": "cell 5, site 73", "atoms_with_no_defect": "In24 Ga48 O108", "side_Å": 13.04, "film's_density_g/cm³": 5.82}, "charge": "−1", "hydrogen_is": "H on metal", "metals_about_the_vacant_site_in_the_perfect_film": "In2Ga", "atoms_within_4_Å_of_the_defect_or_described_below,_by_their_numbers_in_this_cell,_xyz_in_Å": "the vacant site: 0.03 -1.28 0.61; H 179: 0.00 0.00 0.00; Ga 40: -0.45 -0.87 -1.20; In 1: -1.08 -1.11 2.14; In 4: 0.91 -2.94 0.98; O 95: -1.36 1.09 1.69; O 96: 2.21 -1.38 1.81; O 129: 2.06 0.84 -1.18; Ga 29: 0.78 2.20 -1.18; O 113: -1.76 -2.26 -1.05; Ga 31: -2.25 1.45 0.04; O 103: -1.85 0.20 -1.94; In 6: 2.57 0.74 0.92; O 98: 0.85 -1.73 -2.10; O 154: -0.96 2.60 -0.67; O 146: 1.38 2.60 0.79; O 116: -3.18 -0.16 0.18; O 119: 0.49 -4.20 -0.84; O 155: 2.83 -2.94 -0.04; O 137: -2.57 -3.03 1.94; O 139: 0.11 -0.65 3.99; In 2: -0.24 2.77 2.15; Ga 48: 1.89 -0.96 3.58; Ga 42: -1.01 -3.73 -1.86; Ga 50: -3.27 -1.14 -1.47; O 123: -0.22 2.15 -3.09; O 157: 0.53 -4.74 2.17; O 166: 2.33 0.90 3.02; O 109: -2.90 -0.69 3.16", "about_this_form": ["Its H is bonded as at charge +1, and metals nearby trap the two further electrons. Except in Ga-rich films with no In, such forms nearly always lie over their site's form at +1 in HSE06, even with the Fermi level at the conduction edge."], "atoms": [{"line": "O 1s of atom 103", "is": "the most changed O within 4 Å", "neighbours_(and_how_many_O_each_metal_has)": "Ga at 1.88 Å (4 O), Ga at 1.92 Å (3 O), Ga at 2.01 Å (5 O)", "from_the_defect_Å": 2.69, "in_the_perfect_film": "Ga at 1.90 Å (4 O), Ga at 1.94 Å (4 O), Ga at 2.16 Å (5 O), Ga at 2.17 Å (5 O)", "moved_from_there_Å": 0.27, "initial-state_shift_in_r²SCAN_eV": 0.21, "of_which_the_change_from_the_perfect_film_eV": -0.55, "shift_with_the_hole_eV": {"r²SCAN": 0.27, "LAK": 0.26, "HSE06": 0.25}}, {"line": "Ga 2p of atom 40", "is": "the nearest metal to an H on metal", "neighbours": "O at 1.80, 1.92 and 1.92 Å; H at 1.55 Å; nearest metal Ga at 2.85 Å", "from_the_defect_Å": 1.55, "in_the_perfect_film": "O at 1.79, 1.83, 1.90 and 1.92 Å; nearest metal Ga at 2.88 Å", "moved_from_there_Å": 0.28, "initial-state_shift_in_r²SCAN_eV": 0.23, "of_which_the_change_from_the_perfect_film_eV": 0.04, "shift_with_the_hole_eV": {"r²SCAN": -0.01, "LAK": -0.02, "HSE06": -0.05}}, {"line": "In 3d of atom 1", "is": "a metal with a share of the trapped electrons", "neighbours": "O at 2.13, 2.24, 2.27 and 2.44 Å; nearest metal In at 2.94 Å", "from_the_defect_Å": 1.9, "in_the_perfect_film": "O at 2.06, 2.09, 2.13, 2.16 and 2.29 Å; nearest metal Ga at 3.04 Å", "moved_from_there_Å": 0.34, "s_electrons_gained_in_r²SCAN": 0.15, "initial-state_shift_in_r²SCAN_eV": 0.26, "of_which_the_change_from_the_perfect_film_eV": 0.25, "shift_with_the_hole_eV": {"r²SCAN": -0.41, "LAK": -0.39, "HSE06": -0.44}}, {"line": "In 3d of atom 4", "is": "a metal with a share of the trapped electrons", "neighbours": "O at 2.17, 2.19, 2.20 and 2.25 Å; nearest metal In at 2.94 Å", "from_the_defect_Å": 1.91, "in_the_perfect_film": "O at 2.09, 2.10, 2.10, 2.15 and 2.18 Å; nearest metal Ga at 3.10 Å", "moved_from_there_Å": 0.33, "s_electrons_gained_in_r²SCAN": 0.1, "initial-state_shift_in_r²SCAN_eV": 0.32, "of_which_the_change_from_the_perfect_film_eV": 0.33, "shift_with_the_hole_eV": {"r²SCAN": -0.29, "LAK": -0.31, "HSE06": -0.32}}], "other_atoms_within_4_Å": {"columns": "the atom (and its neighbours), its distance from the defect in Å, its initial-state shift in r²SCAN, and the change in that from the perfect film, in eV", "rows": ["O 95 (In2Ga) 2.43 -0.12 0.02", "O 96 (In2Ga2, was InGa2) 2.49 -0.47 0.20", "O 129 (InGa2) 2.52 0.12 -0.23", "Ga 29 (5 O) 2.62 0.30 0.07", "O 113 (Ga3) 2.63 0.26 0.01", "Ga 31 (4 O, was 5 O) 2.68 0.30 0.19", "In 6 (6 O, was 5 O) 2.83 0.04 -0.11", "O 98 (In2Ga) 2.85 -0.48 0.05", "O 154 (Ga3) 2.85 -0.04 0.12", "O 146 (In3Ga) 3.05 0.27 0.05", "O 116 (Ga3) 3.18 0.01 -0.10", "O 119 (In2Ga2, was InGa2) 3.28 0.33 -0.11", "O 155 (In2Ga) 3.31 -0.45 -0.13", "O 137 (InGa2) 3.40 -0.53 -0.46", "O 139 (In2Ga) 3.44 -0.49 -0.35", "In 2 (5 O) 3.51 0.20 0.07", "Ga 48 (5 O) 3.53 -0.43 -0.05", "Ga 42 (4 O) 3.63 -0.03 -0.14", "Ga 50 (5 O) 3.76 0.21 -0.15", "O 123 (Ga3) 3.77 -0.03 -0.07", "O 157 (In2Ga) 3.83 0.37 0.10", "O 166 (InGa2) 3.92 -0.49 -0.29", "O 109 (InGa2) 3.93 -0.22 -0.17"]}, "initial-state_shifts_in_r²SCAN_of_the_cell's_107_O": {"mean_change_from_the_perfect_film_of_the_17_within_4_Å_eV": -0.11, "greatest_eV": {"here": 0.85, "at_the_same_sites_in_the_perfect_film": 0.82}, "number_over_+0.8_eV": {"here": 2, "at_the_same_sites_in_the_perfect_film": 2}}, "rough_addition_to_the_shifts_beside_the_defect_if_it_were_alone,_with_no_background_or_free_carriers,_as_a_point_charge_in_the_film's_calculated_static_permittivity_eV": -0.2, "mean_seconds_for_one_hole_on_16_vCPUs,_with_the_last_two_starting_from_r²SCAN's_orbitals": {"the start in PBEsol": 299, "r²SCAN": 478, "LAK": 654, "HSE06": 2874}, "run_times": ["r²SCAN ground state, with core levels and field gradients, in VASP, 2 runs (180 atoms): 662 to 745 s each on 16 vCPUs (Intel Xeon).", "single points with a core hole in r²SCAN, then LAK, then HSE06, in VASP, 4 runs (180 atoms): 3,889 to 4,896 s each on 16 vCPUs (AMD EPYC, Intel Xeon).", "LAK ground state, with core levels and field gradients, in VASP (180 atoms): 841 s on 16 vCPUs (AMD EPYC).", "HSE06 ground state, with core levels and field gradients, in VASP (180 atoms): 3,095 s on 16 vCPUs (Intel Xeon)."]}